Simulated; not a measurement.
{"formula": "Ni4IrPt4", "space_group": "I4/mmm", "property": "Bader charges", "method": {"name": "r²SCAN, with Bader's analysis of the density", "program": "our DFT code", "known_error": "In our tests on over 100 crystals, our DFT code's and VASP's mean charges of an element differed by 0.01 e in the median, and by about 0.3 e at most, in perchlorates, where our DFT code's match a calculation with all the electrons."}, "notes": ["A Bader charge is not an oxidation state: in a salt it's usually smaller, and in an alloy it also counts how the atoms share the space.", "Our own script averages the atoms' charges, and gives any maximum of the density on a bond between two like atoms of a non-metal or metalloid to those atoms.", "Electrons between the atoms, as in an electride, count as an atom's unless the density has a maximum there.", "The values leave out spin–orbit coupling.", "The remaining notes are on the crystal's structure and ground state.", "The magnetic orders were compared without spin–orbit coupling, which is strong on Ir, and can change which is lowest.", "r²SCAN can give a metal moments that are too large, or that the real one lacks, and can choose the wrong order."], "values": {"mean_charges_e": {"Ni": 0.39, "Ir": -0.17, "Pt": -0.35}, "mean_basin_volumes_Å3": {"Ni": 10.0, "Ir": 15.4, "Pt": 16.1}}, "structure": {"cell": {"a": 8.036, "c": 3.719}, "sites": [["Ni", "8h", 0.3379, 0.3379, 0], ["Ir", "2a", 0, 0, 0], ["Pt", "8i", 0.3243, 0, 0]], "relaxed_in": "r²SCAN", "starting_structure": "a calculated one from the Alexandria database"}, "ground_state": {"method": "r²SCAN", "program": "our DFT code", "energy_above_hull_meV_per_atom": 60, "magnetic_order": "ferromagnetic"}, "run_times": {"this_property": ["Our DFT code, r²SCAN single point with Bader charges (9 atoms, 1,080 k-points, spin-polarised): 52 s on 16 vCPUs (AMD EPYC)."]}}